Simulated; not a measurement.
{"step": "cyclo[CH(SiH3)CHCHCHCH]* → cyclo[CH(SiH2)CHCHCHCH]* + H*", "face": "PtSi(011)", "about": "Part of a network of reactions for the thermal atomic layer deposition of PtSi on itself. The slab was cut from the crystal at rev-vdW-DF2's lattice (a = 5.657, b = 3.626, c = 5.967 Å), and is 8.2 Å thick, with its lowest 50% of atoms held and Si outermost. In rev-vdW-DF2 it had the lowest surface energy of 37 endings of 9 low-index faces that aren't polar, each in its smallest cell, at chemical potentials midway between those of the film's equilibria with its two neighbouring solids. In rev-vdW-DF2's tests of this slab with Cl, CO and an adatom, a finer k-mesh than the energies' moved an energy of adsorption by up to 0.02 eV (1.4%), and more held layers by 0.11 eV (9.7%), where the percentages are of those energies' mean size.", "method": "Plane-wave PAW DFT in our DFT code. rev-vdW-DF2 made the structures and vibrations, from starts that learned potentials proposed, and r²SCAN+rVV10, optB88-vdW and RPBE are single points on those structures. optB88-vdW is close kin to rev-vdW-DF2, so their agreement shows little, and RPBE has no dispersion, so it binds large fragments too weakly. A star marks what is adsorbed. Each fragment is alone in its cell on a clean face, where a film that grows is crowded and rough. Energies are electronic, with no zero-point energy unless they say so. The slab is Pt48Si48, with its lowest 48 atoms held, in a cell of 1.58 nm² by 25 Å, with a dipole correction. Its k-mesh is 2×2 shifted for structures and 2×2 shifted for energies, which are extrapolated from a Gaussian smearing of 0.2 eV. Each energy had a search for lower electronic states. rev-vdW-DF2's also tested for a magnet, and the other methods have spin only where it found one. Wavenumbers are with the slab held still, so by the reduced mass the stretch of a bond to one of its atoms is too low, by up to about half where that atom is much the lighter. Reactants and products are each at their lowest found, and apart, from runs that aren't among those timed here. For a metal complex that any cycle doses, a whole silane, H2, O2, O3 and N2O, that is only among the forms in which it lands from the gas. Free molecules and solids were relaxed in rev-vdW-DF2 too, in cells and meshes of their own, and each method has one cutoff for them and the slab. Atoms count as bonded within 1.22 times the sum of their covalent radii plus 0.1 Å, and hollows of different stacking aren't told apart.", "search": "The learned potential PET-MAD began 18 scans and 40 guesses with the bonds half made, and refined the lowest, which it also tried at 24 other places. Another learned potential climbed from 32 copies of the lowest tops. DFT tried 4 of the lowest paths, and a lower one may exist. Moves between sites and conformers are taken to be faster than the step. One calculator jumped between all these structures, which is the likely cause of any warning on its trajectory's energy.", "known_errors": ["Against 15 barriers of small molecules on Ru, Rh, Ir and NiAl, derived from measurements (three are those of functionals that match molecular beams, one of them RPBE), the mean absolute error was 0.41 eV (46% of the mean size) in rev-vdW-DF2, 0.50 (55%) in r²SCAN+rVV10, 0.35 (39%) in optB88-vdW and 0.16 (18%) in RPBE. On average rev-vdW-DF2 put the 7 from the gas 0.56 eV (77%) too low, the 5 splittings on the surface 0.29 eV (31%) too low and the 3 recombinations 0.28 eV (22%) too high. In rev-vdW-DF2, 29 differences between them of over 0.2 eV (0.87 on average) were 58% off, and 86% had the right sign. So rev-vdW-DF2 missed our pass mark (0.2 eV and 25%, with differences under 50% off and 85% right in sign). RPBE met it. Trends between faces are barely tested. No measured case had a halogen, a precursor or a large ligand, or was on Mo or a silicide.", "A random 162 steps were searched again on PET-MAD alone, about three times as hard and from another seed. In rev-vdW-DF2 its top was over 0.1 eV lower (about 14% of a typical barrier) in 24, and that much higher in 11. Only 10 of the lower ones were converged saddles that lead to the products, and those were at most 0.5 eV lower.", "As a test of the program alone, VASP made r²SCAN+rVV10 single points on the same structures for 1099 steps of smaller fragments without spin. Its barriers differed from our DFT code's by a mean 0.004 eV (0.6% of their mean size), and by at most 0.03."], "outcome": "The top is a saddle that was converged on DFT's forces, with a negative curvature along its mode. DFT relaxations from its two sides gave the structures before and after it. Those could stop at 0.05 eV/Å, so either may be a shelf and no true minimum. It's the highest point of a path of several stages, not all of which DFT followed. The reactants are still whole on both sides of this saddle, so it only changes how they're bound. ", "top_above_the_reactants_eV": {"rev-vdW-DF2": 0.46, "r²SCAN+rVV10": 0.5, "optB88-vdW": 0.55, "RPBE": 0.8, "range": "0.34 eV, 59% of their mean size (0.09 eV without RPBE)"}, "top_above_the_free_molecule_eV": {"rev-vdW-DF2": -1.55, "r²SCAN+rVV10": -1.88, "optB88-vdW": -1.48, "RPBE": -0.15, "range": "1.73 eV, 137% of their mean size (0.40 eV without RPBE)", "signs": "agree"}, "reaction_energy_eV": {"rev-vdW-DF2": -0.92, "r²SCAN+rVV10": -1.06, "optB88-vdW": -0.85, "RPBE": -0.64, "range": "0.42 eV, 48% of their mean size (0.21 eV without RPBE)", "signs": "agree"}, "rates": {"about": "By transition-state theory, at kT/h over the highest in free energy of the top and the two sides, with no tunnelling, diffusion or count of equivalent paths. Where two fragments meet, a constant is per site, and is to be multiplied by both coverages. The adsorbate's atoms vibrate harmonically on a rigid slab, with imaginary modes and those under 50 cm⁻¹ raised to that, which understates the entropy of what is loosely bound.", "°C": [200, 300, 400], "forward": {"rev-vdW-DF2_zero_point_change_to_the_top_eV": -0.05, "rev-vdW-DF2_prefactor_over_the_top_at_300_°C_per_s": "5.6e+11", "log10_rate_constant_per_s": {"rev-vdW-DF2": [7.4, 8.1, 8.7], "r²SCAN+rVV10": [7.0, 7.8, 8.4], "optB88-vdW": [6.5, 7.4, 8.1], "RPBE": [3.8, 5.2, 6.2], "range": [3.6, 2.9, 2.5], "range_without_RPBE": [0.9, 0.7, 0.6]}}, "backward": {"rev-vdW-DF2_zero_point_change_to_the_top_eV": -0.04, "rev-vdW-DF2_prefactor_over_the_top_at_300_°C_per_s": "6.2e+12", "log10_rate_constant_per_s": {"rev-vdW-DF2": [-1.5, 1.0, 2.8], "r²SCAN+rVV10": [-3.5, -0.6, 1.4], "optB88-vdW": [-1.7, 0.9, 2.7], "RPBE": [-2.1, 0.5, 2.4], "range": [2.0, 1.6, 1.4], "range_without_RPBE": [2.0, 1.6, 1.4]}}, "from_the_gas": {"about": "Of an ideal gas that is trapped at every collision, and then either leaves or takes this step, on 15 sites a nm².", "collisions_per_site_and_s_at_10_Pa": [8200.0, 7500.0, 6900.0], "log10_chance_per_collision": {"rev-vdW-DF2": [0.0, 0.0, 0.0], "r²SCAN+rVV10": [0.0, 0.0, 0.0], "optB88-vdW": [0.0, 0.0, 0.0], "RPBE": [-5.3, -5.5, -5.6], "range": [5.3, 5.5, 5.6], "range_without_RPBE": [0.0, 0.0, 0.0]}}}, "in_rev-vdW-DF2": {"apart": {"cyclo[CH(SiH3)CHCHCHCH]*": "C to 1 Si (×2)", "H*": "H to 1 Si", "cyclo[CH(SiH2)CHCHCHCH]*": "Si to 1 Pt; C to 1 Si (×2)"}, "along_the_path": {"before": {"eV_against_the_top_on_the_structures_mesh": -0.09, "parting_Si1–H3_Å": 1.53, "bonded": "C to 1 Si (×2)"}, "top": {"eV_against_the_top_on_the_structures_mesh": 0.0, "parting_Si1–H3_Å": 1.73, "bonded": "Si to 1 Pt; H to 1 Pt; C to 1 Si (×2)"}, "after": {"eV_against_the_top_on_the_structures_mesh": -0.03, "parting_Si1–H3_Å": 2.03, "bonded": "Si to 1 Pt; H to 2 Pt; C to 1 Si (×2)"}}, "at_the_top": {"bonds_to_the_slab_Å": {"Si1–Pt(s)": [2.62], "H3–Pt(s)": [1.74], "C7–Si(s)": [1.97], "C13–Si(s)": [1.99]}, "own_bonds_Å": {"Si1–H2": 1.49, "Si1–H3": 1.73, "Si1–H4": 1.5, "Si1–C5": 1.87, "C5–C7": 1.56, "C7–C9": 1.5, "C9–C11": 1.35, "C5–C13": 1.56, "C11–C13": 1.5}, "bader_charge_e": -0.86, "bader_charges_e": {"Si1": 2.42, "C5": -0.66, "C7": -0.56, "C9": -0.04, "C11": -0.04, "C13": -0.55}, "work_function_eV": {"clean": 5.07, "with_it": 4.52}, "d_band_centre_of_the_bonded_atoms_when_clean_eV": -3.52, "largest_move_of_a_slab_atom_Å": 0.23, "wavenumbers_cm-1": "81i 102 108 129 213 230 349 357 396 443 537 606 613 666 713 749 765 785 857 896 905 915 923 958 998 1036 1053 1088 1132 1151 1217 1221 1299 1430 1539 2121 2176 2881 2971 2976 3086 3104", "structure_Å": "Si1 0.00 0.00 1.76; H2 -1.10 -0.96 2.04; H3 -0.40 0.77 0.27; H4 -0.31 1.32 2.41; C5 1.68 -0.57 2.37; H6 1.63 -0.61 3.48; C7 2.13 -1.99 1.89; H8 1.70 -2.80 2.50; C9 3.62 -1.87 1.97; H10 4.29 -2.72 1.92; C11 4.02 -0.58 2.03; H12 5.06 -0.25 2.02; C13 2.86 0.37 1.99; H14 2.95 1.24 2.66; Pt(s) 0.71 -0.08 -0.76; Si(s) 1.61 -2.27 0.00; Si(s) 2.80 0.99 0.11"}}, "notes": ["cyclo[CH(SiH3)CHCHCHCH]* is taken as it lands from the gas, with no full bond from its Si to the slab. A form with one may be much lower, and may be the one in which it lands on another face."], "run_times": ["a search for a fragment's poses with the learned potential PET-MAD (110 atoms): 1,026 s on 16 vCPUs (AMD EPYC).", "a search for a step's saddles with the learned potential PET-MAD (110 atoms): 1,878 s on 16 vCPUs (Intel Xeon).", "rev-vdW-DF2 search for a saddle and its ends in our DFT code, with the learned potential PET-MAD choosing the steps, 2 runs (110 atoms): 810 to 1,484 s each on 16 vCPUs (AMD EPYC, Intel Xeon).", "rev-vdW-DF2 relaxation of a slab in our DFT code (96 atoms): 43 s on 16 vCPUs (AMD EPYC).", "rev-vdW-DF2 single point on a slab in our DFT code, with a search for lower electronic states, 3 runs (96 to 110 atoms): 25 to 380 s each on 16 vCPUs (AMD EPYC, Intel Xeon).", "r²SCAN+rVV10 single point on a slab in our DFT code, with a search for lower electronic states, 2 runs (96 to 110 atoms): 137 to 172 s each on 16 vCPUs (AMD EPYC).", "optB88-vdW single point on a slab in our DFT code, with a search for lower electronic states, 2 runs (96 to 110 atoms): 42 to 46 s each on 16 vCPUs (AMD EPYC).", "RPBE single point on a slab in our DFT code, with a search for lower electronic states, 2 runs (96 to 110 atoms): 25 to 35 s each on 16 vCPUs (AMD EPYC).", "searches for saddles and their ends with a learned potential, and not DFT (110 atoms): 20 s on one shared H100.", "rev-vdW-DF2 force constants of an adsorbate by finite differences in our DFT code, 3 runs (110 atoms): 606 to 782 s each on 16 vCPUs (AMD EPYC, Intel Xeon)."]}